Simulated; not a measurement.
{"material": "P6₂22 NbGe₂(10-11) on Cmcm V₂B₃(111)", "family": "joints between two conductors", "design": {"substrate": "V2B3", "film": "NbGe2", "fit": 1}, "method": "One abrupt interface between two stoichiometric slabs in vacuum, at 0 K, with the film strained to the substrate. Indices are on the axes of each space group's standard setting. Each crystal was relaxed beforehand in r²SCAN+rVV10 in VASP. The learned potential PET-MAD ranked its faces and endings, and with D3 chose the arrangement, and but for magnetic metals and some other magnets set the film's thinning and inner displacements and each slab's far face, which DFT holds as they are. r²SCAN+rVV10 in our DFT code (PAW, 480 eV, dipole correction) relaxed up to 6 Å on each side of the interface, and the same atoms of each slab alone, for up to three pairs of endings. The values are those of the pair with the highest work of separation less the cost of its two cuts, which is the potential's less what the bare slabs gain in DFT.", "check_against_measurements": {"summary": "The works were compared with published values for 30 pairs. The 6 pairs of solid elements, whose values rest on estimated surface energies, were 0.27 J/m² off (root mean square), but the 24 of a metal on a carbide, nitride or boride, mostly measured as liquid drops and then raised by 28% (the median by which the solid metals' calculated surface energies exceed their liquids' measured surface tensions), were 1.3 J/m² too high on average, and their differences hardly beat predicting none (1.15 against 1.26 J/m²). The work functions of 41 faces, nearly all of elements, were 0.31 eV off, and 0.11 eV too low on average. Works between other compounds, and the distance, are unchecked. About a fifth of the library was added after this comparison: most of its magnets, ordered alloys and semimetals, every crystal of over 24 atoms, and those with Pr, Nd or a noble gas.", "properties": {"work of separation": {"bar": "missed, with an error in a change of 1.18 J/m², against a bar of 0.45 and 1.44 for predicting no change", "least_change_taken_as_resolved": "1.45 J/m²"}, "contact potential": {"bar": "missed, with an error in a change of 0.41 eV, against a bar of 0.30 and 0.82 for predicting no change", "least_change_taken_as_resolved": "0.45 eV"}}}, "warnings": ["Nothing tests how far the two crystals would react in time, or whether this interface could be grown. Other faces, endings or oxygen contents can give very different values."], "substrate": {"formula": "V2B3", "space_group": "Cmcm", "lattice_lengths_A": [3.02, 18.328, 2.968], "face": "(111)", "cells_in_the_ending": 1, "outer_planes_before_relaxing": "V₂B, B at 0.3 Å, VB₂ at 0.8 Å, VB₂ at 1.6 Å", "on_the_relaxed_bare_face": "each element's outermost atom lies at a depth of 0.0 Å for B and 0.1 Å for V", "bare_work_function_eV": 4.83}, "film": {"formula": "NbGe2", "space_group": "P6_222", "lattice_lengths_A": [4.957, 4.957, 6.768], "face": "(10-11)", "cells_in_the_ending": 1, "outer_planes_before_relaxing": "Ge, NbGe at 0.6 Å, Nb at 1.2 Å, NbGe at 1.8 Å", "on_the_relaxed_bare_face": "each element's outermost atom lies at a depth of 0.0 Å for Ge and 0.7 Å for Nb", "note": "The lattice lengths are the unstrained crystal's, and the bare levels the strained film's.", "bare_work_function_eV": 4.51}, "fit": "2 cells of NbGe₂(10-11) on 2 of V₂B₃(111), with [2-1-1-3] along [10-1], in 78.1 Å² and 172 atoms; the film is strained by +1.2% and −2.9% in the plane and +0.5% along its normal", "values": {"work_of_separation_J_per_m2": 2.83, "shortest_distance_across_A": 2.22, "contact_potential_eV": -0.32}, "standard_errors": {"work_of_separation_J_per_m2": 0.03, "contact_potential_eV": 0.06, "shortest_distance_across_A": 0.07}, "definitions": {"work_of_separation_J_per_m2": "The energy to part the interface into two relaxed slabs, with the film still strained.", "shortest_distance_across_A": "The shortest distance between an atom of the substrate and one of the film.", "contact_potential_eV": "The film's work function less the substrate's, on the bare faces that join.", "standard_errors": "Rough allowances for tied endings, a field in a slab, charge in r²SCAN's bands or a semimetal's gap on the k-mesh. They aren't statistical, and leave out the method's own error."}, "search": ["the learned potential PET-MAD, with D3's dispersion, relaxed 126 placings of 9 pairs of endings, and has a work of separation of 3.22 J/m² for this one", "V₂B₃ ends, before relaxing and in one cell of its face, in V₂B, B at 0.3 Å, VB₂ at 0.8 Å, VB₂ at 1.6 Å", "NbGe₂ ends, before relaxing and in one cell of its face, in Ge, NbGe at 0.6 Å, Nb at 1.2 Å, NbGe at 1.8 Å", "NbGe₂ is chiral, and the search may have laid it in either hand"], "other_endings": ["in the same DFT with V₂B₃ ending in VB₂, V₂B at 0.7 Å, B at 0.9 Å, VB₂ at 1.4 Å and NbGe₂ ending in Ge, Ge at 0.6 Å, NbGe at 1.2 Å, Nb at 1.8 Å (the cut goes through a plane of Ge₂, and leaves it partly filled, with Ge), which ranks 0.00 J/m² behind: contact potential −0.20 eV and work of separation 2.77 J/m², with a bare work function of 4.77 eV for V₂B₃, a bare work function of 4.58 eV for NbGe₂ and Ge–B nearest across (its joined cell's furthest atom, of Ge, moved 0.78 Å)", "in the same DFT with V₂B₃ ending in VB₂, V₂B at 0.7 Å, B at 0.9 Å, VB₂ at 1.4 Å, which ranks 0.06 J/m² behind: contact potential −0.27 eV and work of separation 2.76 J/m², with a bare work function of 4.77 eV for V₂B₃ and Ge–B nearest across (its joined cell's furthest atom, of Ge, moved 0.72 Å)", "another pair of endings ties with the first, in this ranking or in the potential's alone, so its values could have come first"], "bonding": "shortest distance across 2.22 Å (Ge–B, the film's atom first); contacts within 1.17 times their covalent radii and 0.7 Å of both atoms' shortest: Ge–B 5.1 per nm² at 2.22–2.32 Å, Nb–B 10.2 per nm² at 2.25–2.83 Å, Ge–V 10.2 per nm² at 2.45–2.99 Å, Nb–V 7.7 per nm² at 2.71–3.18 Å", "structure": {"cell_A": [[-8.469, 0.0, 0.0], [-3.158, -9.225, 0.0], [0.0, 0.0, 38.4]], "symbols": "B V B B V B B V V B B V B B V B B V V B B V B B V B B V V B B V B B V B B V V B B V B B V B B V V B B V B B V B B V V B B V B B V B B V V B B V B B V B B V V B B V B B V B B V V B B V B B V B B V V B Ge Ge Ge Ge Nb Nb Nb Ge Ge Ge Ge Ge Ge Nb Nb Nb Ge Ge Ge Ge Ge Ge Nb Nb Nb Ge Ge Ge Ge Ge Ge Nb Nb Nb Ge Ge Ge Ge Ge Ge Nb Nb Nb Ge Ge Ge Ge Ge Ge Nb Nb Nb Ge Ge Ge Ge Ge Ge Nb Nb Nb Ge Ge Ge Ge Ge Ge Nb Nb Nb Ge Ge", "substrate_atoms": 100, "positions_from_the_learned_potential_A": [[-7.04, -7.49, 6.7], [-5.01, -6.69, 6.94], [-7.05, -5.85, 6.9], [-4.94, -1.0, 7.45], [-7.13, -0.08, 7.63], [-3.93, -8.55, 7.4], [-3.9, -4.96, 7.89], [-6.03, -4.37, 8.13], [-8.16, -2.68, 8.32], [-6.04, -2.04, 8.22], [-4.89, -7.77, 8.78], [-7.03, -6.92, 8.92], [-4.9, -6.04, 8.97], [-7.03, -1.24, 9.5], [-4.91, -0.37, 9.65], [-5.95, -8.75, 9.72], [-5.95, -5.24, 10.12], [-3.83, -4.57, 10.18], [-5.95, -2.95, 10.36], [-8.07, -2.28, 10.45], [-6.98, -8.01, 10.88], [-4.86, -7.16, 10.98], [-6.99, -6.29, 11.07], [-4.87, -1.47, 11.61], [-6.98, -0.62, 11.71], [-3.79, -8.99, 11.81], [-3.79, -5.48, 12.22], [-5.9, -4.82, 12.28], [-8.02, -3.19, 12.45], [-5.9, -2.52, 12.53], [-4.82, -8.26, 12.98], [-6.93, -7.41, 13.06], [-4.81, -6.54, 13.16], [-6.95, -1.71, 13.67], [-4.83, -0.85, 13.81], [-10.12, -9.22, 13.9], [-5.85, -5.75, 14.3], [-3.74, -5.07, 14.42], [-5.86, -3.42, 14.54], [-8.0, -2.74, 14.59], [-6.88, -8.5, 15.18], [-4.76, -7.63, 15.11], [-6.85, -6.81, 15.29], [-4.8, -1.93, 15.87], [-6.91, -1.11, 15.78], [-4.81, -0.23, 16.04], [-3.64, -6.0, 16.51], [-5.79, -5.24, 16.43], [-7.93, -3.72, 16.45], [-5.85, -3.02, 16.66], [-2.81, -7.49, 6.7], [-9.24, -6.69, 6.94], [-2.82, -5.85, 6.9], [-0.71, -1.0, 7.45], [-2.89, -0.08, 7.63], [-8.16, -8.55, 7.4], [-8.14, -4.96, 7.89], [-1.79, -4.37, 8.13], [-3.92, -2.68, 8.32], [-1.8, -2.04, 8.22], [-9.13, -7.77, 8.78], [-2.79, -6.92, 8.92], [-9.13, -6.04, 8.97], [-2.79, -1.24, 9.5], [-0.68, -0.37, 9.65], [-10.19, -8.75, 9.72], [-10.19, -5.24, 10.12], [-8.07, -4.57, 10.18], [-1.72, -2.95, 10.36], [-3.84, -2.28, 10.45], [-2.75, -8.01, 10.88], [-9.1, -7.16, 10.98], [-2.75, -6.29, 11.07], [-0.63, -1.47, 11.61], [-2.75, -0.62, 11.71], [-8.02, -8.99, 11.81], [-8.03, -5.49, 12.2], [-1.67, -4.81, 12.29], [-3.79, -3.19, 12.48], [-1.68, -2.52, 12.55], [-9.06, -8.25, 12.96], [-2.71, -7.4, 13.06], [-9.06, -6.54, 13.15], [-2.71, -1.71, 13.74], [-0.6, -0.85, 13.81], [-2.71, -0.01, 13.95], [-10.11, -5.75, 14.29], [-7.96, -5.06, 14.34], [-1.63, -3.43, 14.57], [-3.75, -2.76, 14.68], [-11.15, -8.49, 15.11], [-9.01, -7.64, 15.08], [-2.67, -6.79, 15.28], [-9.01, -1.93, 15.85], [-2.68, -1.11, 15.91], [-0.57, -0.22, 16.1], [-7.91, -5.97, 16.28], [-9.98, -5.4, 16.45], [-3.72, -3.72, 16.68], [-1.59, -3.02, 16.73], [-4.87, -6.71, 31.67], [-7.54, -6.3, 31.7], [-9.53, -4.01, 31.12], [-6.16, -3.9, 30.48], [-3.62, -4.55, 30.4], [-7.99, -2.0, 29.87], [-6.21, -6.34, 29.16], [-2.1, -2.48, 29.27], [-8.08, -4.51, 28.77], [-0.56, -0.38, 28.04], [-4.71, -4.24, 28.01], [-6.53, -2.44, 27.45], [-4.77, -6.83, 26.83], [-9.08, -2.94, 26.8], [-6.58, -4.98, 26.22], [-1.65, -0.11, 25.62], [-7.56, -0.88, 25.59], [-5.05, -2.89, 25.04], [-7.62, -3.36, 24.4], [-1.7, -2.61, 24.38], [-5.08, -5.42, 23.77], [-8.65, -0.54, 23.16], [-7.69, -5.92, 23.21], [-3.62, -3.33, 22.65], [-8.7, -3.06, 22.06], [-6.16, -3.83, 21.86], [-2.04, -1.22, 21.45], [-6.14, -6.33, 20.78], [-7.21, -1.12, 20.57], [-2.17, -3.82, 20.44], [-6.78, -3.43, 18.64], [-4.6, -4.28, 19.62], [-8.76, -1.47, 18.22], [-7.38, -6.04, 18.49], [-4.82, -6.83, 18.16], [-9.29, -4.12, 18.45], [-3.29, -2.09, 31.67], [-5.96, -1.69, 31.7], [-11.11, -8.63, 31.12], [-7.74, -8.51, 30.48], [-5.2, -9.16, 30.4], [-9.57, -6.62, 29.87], [-4.63, -1.73, 29.16], [-3.67, -7.09, 29.27], [-9.65, -9.12, 28.77], [-2.14, -4.99, 28.04], [-6.29, -8.86, 28.01], [-8.11, -7.06, 27.45], [-3.19, -2.22, 26.83], [-10.66, -7.56, 26.8], [-5.0, -0.37, 26.22], [-3.23, -4.72, 25.62], [-9.14, -5.49, 25.59], [-6.63, -7.5, 25.04], [-9.19, -7.97, 24.4], [-3.28, -7.23, 24.38], [-3.5, -0.81, 23.77], [-1.8, -5.2, 23.21], [-6.11, -1.29, 23.14], [-5.17, -7.94, 22.61], [-10.28, -7.72, 21.92], [-7.71, -8.47, 21.93], [-3.65, -5.93, 21.41], [-4.62, -1.71, 20.76], [-8.72, -5.56, 20.8], [-3.58, -8.47, 19.89], [-8.76, -8.12, 19.53], [-6.2, -8.88, 19.57], [-2.28, -6.24, 18.96], [-5.31, -1.29, 18.2], [-2.86, -2.11, 18.46], [-10.28, -8.47, 17.51]], "relaxed_positions_A": [[-7.04, -7.49, 6.7], [-5.01, -6.69, 6.94], [-7.05, -5.85, 6.9], [-4.94, -1.0, 7.45], [-7.13, -0.08, 7.63], [-3.93, -8.55, 7.4], [-3.9, -4.96, 7.89], [-6.03, -4.37, 8.13], [-8.16, -2.68, 8.32], [-6.04, -2.04, 8.22], [-4.89, -7.77, 8.78], [-7.03, -6.92, 8.92], [-4.9, -6.04, 8.97], [-7.03, -1.24, 9.5], [-4.91, -0.37, 9.65], [-5.95, -8.75, 9.72], [-5.95, -5.24, 10.12], [-3.83, -4.57, 10.18], [-5.95, -2.95, 10.36], [-8.07, -2.28, 10.45], [-6.98, -8.01, 10.88], [-4.86, -7.16, 10.98], [-6.99, -6.29, 11.07], [-4.87, -1.47, 11.61], [-6.98, -0.62, 11.71], [-3.79, -8.99, 11.81], [-3.78, -5.48, 12.22], [-5.9, -4.82, 12.29], [-8.02, -3.19, 12.45], [-5.91, -2.53, 12.54], [-4.82, -8.26, 12.98], [-6.94, -7.4, 13.07], [-4.81, -6.54, 13.17], [-6.95, -1.71, 13.69], [-4.83, -0.86, 13.82], [-10.12, -9.23, 13.92], [-5.85, -5.75, 14.31], [-3.74, -5.07, 14.42], [-5.87, -3.43, 14.55], [-8.02, -2.74, 14.6], [-6.88, -8.51, 15.2], [-4.76, -7.65, 15.13], [-6.85, -6.81, 15.31], [-4.81, -1.94, 15.9], [-6.93, -1.13, 15.81], [-4.82, -0.24, 16.06], [-3.65, -5.98, 16.54], [-5.8, -5.27, 16.47], [-7.93, -3.74, 16.46], [-5.88, -3.04, 16.68], [-2.81, -7.49, 6.7], [-9.24, -6.69, 6.94], [-2.82, -5.85, 6.9], [-0.71, -1.0, 7.45], [-2.89, -0.08, 7.63], [-8.16, -8.55, 7.4], [-8.14, -4.96, 7.89], [-1.79, -4.37, 8.13], [-3.92, -2.68, 8.32], [-1.8, -2.04, 8.22], [-9.13, -7.77, 8.78], [-2.79, -6.92, 8.92], [-9.13, -6.04, 8.97], [-2.79, -1.24, 9.5], [-0.68, -0.37, 9.65], [-10.19, -8.75, 9.72], [-10.19, -5.24, 10.12], [-8.07, -4.57, 10.18], [-1.72, -2.95, 10.36], [-3.84, -2.28, 10.45], [-2.75, -8.01, 10.88], [-9.1, -7.16, 10.98], [-2.75, -6.29, 11.07], [-0.63, -1.47, 11.61], [-2.75, -0.62, 11.71], [-8.02, -8.99, 11.81], [-8.02, -5.49, 12.2], [-1.66, -4.82, 12.29], [-3.79, -3.19, 12.48], [-1.68, -2.53, 12.56], [-9.06, -8.26, 12.98], [-2.71, -7.4, 13.07], [-9.06, -6.55, 13.16], [-2.71, -1.72, 13.74], [-0.6, -0.86, 13.83], [-2.72, -0.01, 13.95], [-10.11, -5.75, 14.31], [-7.96, -5.06, 14.36], [-1.64, -3.44, 14.58], [-3.76, -2.76, 14.69], [-11.16, -8.5, 15.14], [-9.0, -7.64, 15.11], [-2.67, -6.8, 15.32], [-9.02, -1.95, 15.92], [-2.68, -1.12, 15.91], [-0.6, -0.24, 16.12], [-7.92, -5.99, 16.31], [-9.98, -5.41, 16.46], [-3.74, -3.72, 16.65], [-1.61, -3.07, 16.77], [-4.87, -6.7, 31.72], [-7.54, -6.29, 31.75], [-9.53, -4.01, 31.16], [-6.17, -3.89, 30.52], [-3.63, -4.54, 30.44], [-7.99, -1.99, 29.92], [-6.22, -6.34, 29.2], [-2.1, -2.47, 29.32], [-8.08, -4.5, 28.82], [-0.57, -0.37, 28.09], [-4.72, -4.24, 28.06], [-6.53, -2.44, 27.49], [-4.78, -6.82, 26.88], [-9.09, -2.93, 26.84], [-6.58, -4.97, 26.27], [-1.65, -0.1, 25.66], [-7.57, -0.87, 25.63], [-5.06, -2.88, 25.09], [-7.62, -3.35, 24.45], [-1.71, -2.61, 24.42], [-5.09, -5.41, 23.82], [-8.65, -0.56, 23.2], [-7.67, -5.92, 23.24], [-3.61, -3.34, 22.7], [-8.71, -3.08, 22.08], [-6.17, -3.84, 21.9], [-2.09, -1.21, 21.53], [-6.14, -6.31, 20.82], [-7.18, -1.1, 20.63], [-2.17, -3.77, 20.41], [-6.8, -3.5, 18.69], [-4.6, -4.28, 19.65], [-8.78, -1.57, 18.36], [-7.39, -6.12, 18.49], [-4.82, -6.8, 18.24], [-9.23, -4.2, 18.49], [-3.3, -2.08, 31.72], [-5.96, -1.68, 31.75], [-11.11, -8.62, 31.16], [-7.74, -8.5, 30.52], [-5.21, -9.15, 30.44], [-9.57, -6.61, 29.92], [-4.64, -1.72, 29.2], [-3.68, -7.08, 29.32], [-9.66, -9.11, 28.82], [-2.15, -4.99, 28.09], [-6.3, -8.85, 28.06], [-8.11, -7.05, 27.49], [-3.2, -2.21, 26.88], [-10.66, -7.55, 26.84], [-5.0, -0.36, 26.27], [-3.23, -4.71, 25.66], [-9.14, -5.48, 25.63], [-6.64, -7.49, 25.09], [-9.2, -7.96, 24.45], [-3.29, -7.22, 24.42], [-3.51, -0.8, 23.82], [-1.79, -5.2, 23.26], [-6.09, -1.29, 23.18], [-5.16, -7.95, 22.65], [-10.3, -7.75, 21.94], [-7.72, -8.47, 21.97], [-3.66, -5.9, 21.48], [-4.62, -1.73, 20.81], [-8.74, -5.6, 20.83], [-3.62, -8.5, 19.95], [-8.78, -8.15, 19.55], [-6.22, -8.88, 19.61], [-2.29, -6.25, 19.01], [-5.36, -1.34, 18.25], [-2.9, -2.11, 18.44], [-10.36, -8.56, 17.62]], "largest_force_eV_per_A": 0.064}, "run_times": ["structure search with the learned potential PET-MAD and D3 (172 atoms): 814 s on 16 vCPUs (AMD EPYC).", "r²SCAN+rVV10 relaxation of a slab in our DFT code, 7 runs (72 to 172 atoms): 59 to 774 s each on 16 vCPUs (Intel Xeon).", "r²SCAN+rVV10 single point of a slab in our DFT code, 7 runs (72 to 172 atoms): 63 to 361 s each on 16 vCPUs (Intel Xeon)."]}